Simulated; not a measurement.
{"formula": "La4FeAu", "space_group": "C2/c", "property": "relaxed structure and formation energy", "method": {"name": "r²SCAN", "program": "dft", "known_error": "On magnetic metals in our tests, it missed measured formation enthalpies by 0.08 eV per atom and volumes by 2% on average. Its competing phases and elements may have used any of our builds. Put on one zero, their energies agreed within 0.13 meV per atom in nine of ten, but about one magnetic run in fifty ended in another state."}, "notes": ["A learned potential took the relaxation's first steps, and DFT finished it. No distortion of lower symmetry was looked for, except any that an order of spins or orbitals brings, so the crystal may be unstable against one.", "The values with spin–orbit coupling rest on a further run, with no atom moved and the spins started along c. All the others leave it out.", "The hull is built from a list of measured and predicted phases of these elements, in the same method. Most of those were relaxed by a learned potential and then loosely by DFT, which in a few left the potential's cell as it was.", "In our tests the cohesive energies of 22 transition metals missed by 0.4 eV per atom on average, and a compound carries its elements' errors in proportion.", "The states at the Fermi level are averaged over about 0.1 eV.", "A label such as La1 counts that element's sites, in the structure's order.", "The formation energy is relative to double hcp La, ferromagnetic bcc Fe and fcc Au.", "Our list of phases has no other structure of this formula, so none was compared.", "r²SCAN puts the magnetic metals Cr, Fe and Co too low in energy beside many of their compounds, so one that has been made can seem unstable, most of all where that element is among its competing phases. In our tests, the formation energies of CoSb, Co₂P, Zr₂Co, HfCo₂, FeGe, FeSi and Cr₃Si lay about 0.1 to 0.2 eV per atom above measured ones, but those of Pt's alloys with Cr or Fe (CrPt₃, FePt, FePt₃ and Fe₃Pt) lay about as far below.", "r²SCAN can give a metal moments that are too large, or that the real one lacks, and can choose the wrong order."], "values": {"formation_energy_eV_per_atom": -0.215, "energy_above_hull_meV_per_atom": 101, "cohesive_energy_eV_per_atom": 4.18, "band_gap_eV": 0.0, "states_at_fermi_level_per_eV_per_atom": 0.89, "unenhanced_sommerfeld_coefficient_mJ_per_K2_per_mol_of_atoms": 2.09, "density_g_per_cm3": 7.49, "volume_Å3_per_atom": 29.85, "magnetic_order": "ferromagnetic", "kind_of_order_is_decided_in_this_method": true, "net_moment_μB_per_formula_unit": 0.64, "formation_energy_with_spin_orbit_eV_per_atom": -0.224, "band_gap_with_spin_orbit_eV": 0.0, "states_at_fermi_level_with_spin_orbit_per_eV_per_atom": 0.89, "dimensions_of_bonding": 3, "is_polar": false, "nearest_neighbours_Å": {"La–Fe": 2.88, "La–Au": 3.18}, "neighbours": {"La1": "2 Fe at 2.88 and 2.90 Å (69° apart), 2 Au at 3.21 and 3.43 Å and 8 La at 3.42 to 4.09 Å", "La2": "2 Fe at 3.09 and 3.23 Å, 2 Au at 3.18 and 3.22 Å and 8 La at 3.57 to 4.09 Å", "Fe": "8 La at 2.88 to 3.23 Å and 2 Fe at 3.29 Å", "Au": "8 La at 3.18 to 3.43 Å"}, "lowest_mixture_of_other_formulas": [{"formula": "La2Au", "space_group": "Pnma", "share_of_atoms": 0.5, "formation_energy_eV_per_atom": -0.632, "structure_is_from": "the Materials Project"}, {"formula": "La", "share_of_atoms": 0.333}, {"formula": "Fe", "share_of_atoms": 0.167}], "energy_above_that_mixture_meV_per_atom": 101}, "structure": {"cell": {"a": 8.688, "b": 12.964, "c": 6.583, "beta": 104.92}, "sites": [["La", "8f", 0.1016, 0.1711, 0.0359], ["La", "8f", 0.202, 0.4227, 0.4218], ["Fe", "4e", 0, 0.9988, 0.25], ["Au", "4e", 0, 0.6276, 0.25]], "relaxed_in": "r²SCAN", "before_relaxation": {"source": "a calculated one from the Alexandria database", "space_group": "C2/c", "cell": {"a": 8.78, "b": 12.723, "c": 6.395, "beta": 103.96}, "sites": [["La", "8f", 0.1042, 0.1599, 0.0302], ["La", "8f", 0.1992, 0.416, 0.4178], ["Fe", "4e", 0, 0.9978, 0.25], ["Au", "4e", 0, 0.6271, 0.25]]}}, "run_times": {"relaxation_and_ground_state": ["The learned potential PET-OMat, first guess at the structure, which DFT may not use (12 atoms): 8 s on 4 vCPUs (AMD EPYC).", "r²SCAN single point, 2 runs (12 atoms): 23 s (96 k-points, light settings) and 36 s (30 k-points, spin-polarised) on 4 vCPUs (AMD EPYC).", "r²SCAN single point, 22 runs (spin-polarised): from 14 s (12 atoms, 96 k-points, light settings) to 6.1 min (48 atoms, 80 k-points) on 16 vCPUs (AMD EPYC), summing to 25 min.", "r²SCAN relaxation, 3 runs (spin-polarised): from 65 s (12 atoms, 120 k-points, 7 steps) to 3.6 min (48 atoms, 30 k-points, 4 steps) on 16 vCPUs (AMD EPYC), summing to 6.2 min.", "r²SCAN single point with band energies (12 atoms, 320 k-points, bands at 188 k-points, spin-polarised): 2.1 min on 16 vCPUs (AMD EPYC).", "r²SCAN single point with density of states (12 atoms, 75 k-points, 600-point k-mesh for the density of states, spin-polarised): 38 s on 16 vCPUs (AMD EPYC).", "r²SCAN+SOC single point with density of states (12 atoms, 75 k-points, 600-point k-mesh for the density of states): 4.3 min on 16 vCPUs (AMD EPYC).", "Together these used 10 vCPU-hours."]}}